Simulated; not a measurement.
{"formula": "PdAg4Au5", "space_group": "P4/mmm", "property": "Bader charges", "method": {"name": "r²SCAN, with Bader's analysis of the density", "program": "our DFT code", "known_error": "In our tests on over 100 crystals, our DFT code's and VASP's mean charges of an element differed by 0.01 e in the median, and by about 0.3 e at most, in perchlorates, where our DFT code's match a calculation with all the electrons."}, "notes": ["Sites are numbered by element in the order of the structure's list, and are given only where an element's atoms differ by 0.05 e or more.", "A Bader charge is not an oxidation state: in a salt it's usually smaller, and in an alloy it also counts how the atoms share the space.", "Our own script averages the atoms' charges, and gives any maximum of the density on a bond between two like atoms of a non-metal or metalloid to those atoms.", "Electrons between the atoms, as in an electride, count as an atom's unless the density has a maximum there.", "The values leave out spin–orbit coupling."], "structure": {"cell": {"a": 2.902, "c": 20.331}, "sites": [["Pd", "1a", 0, 0, 0], ["Ag", "2g", 0, 0, 0.1953], ["Ag", "2g", 0, 0, 0.3985], ["Au", "1d", 0.5, 0.5, 0.5], ["Au", "2h", 0.5, 0.5, 0.0949], ["Au", "2h", 0.5, 0.5, 0.2969]], "relaxed_in": "r²SCAN", "starting_structure": "a calculated one from the Alexandria database"}, "values": {"mean_charges_e": {"Pd": 0.06, "Ag": 0.22, "Au": -0.19}, "charges_of_unlike_sites_e": {"Au1": -0.22, "Au2": -0.15, "Au3": -0.22}, "mean_basin_volumes_Å3": {"Pd": 15.2, "Ag": 15.7, "Au": 18.6}}, "ground_state": {"method": "r²SCAN", "program": "our DFT code", "energy_above_hull_meV_per_atom": 6, "magnetic_order": "none"}, "run_times": {"this_property": ["Our DFT code, r²SCAN single point with Bader charges (10 atoms, 576 k-points): 30 s on 4 vCPUs (AMD EPYC)."]}}